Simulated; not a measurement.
{"formula": "Sr2CeThAs4", "space_group": "P2/m", "property": "refractive index and optical absorption", "method": {"name": "r²SCAN+rVV10 by independent particles, moved to HSE06's gap, without excitons, local fields, phonons or spin–orbit coupling", "program": "dft", "known_error": "In our tests on 54 crystals with direct gaps over 1.2 eV, it missed the refractive index measured below the gap by 3% on average, while Abbe numbers were about a quarter too high, and absorption near the edge was often only half the measured."}, "notes": ["r²SCAN+rVV10 misplaces the f levels of Ce, so the transitions from or to them are unreliable.", "The onsets share the error of HSE06's gap. In our three tests on gaps that end in an empty f level, HSE06 without spin–orbit coupling lay 0 to 1.1 eV above the measured optical gap.", "The remaining notes are on the crystal's structure and ground state.", "r²SCAN leaves the 4f electron of trivalent Ce at the Fermi level, which can make an insulator a metal. A partly filled 4f shell has several states in r²SCAN, and a calculation can end in one that is up to 0.1 eV per atom above the lowest.", "With spin–orbit coupling a gap in r²SCAN+rVV10 is usually too narrow, so it needn't be nearer the real one than the gap without."], "caution": "Some of these results are doubtful; see the notes after them.", "values": {"refractive_index_at_long_wavelengths": 3.58, "electronic_permittivity": 12.8, "refractive_index_at_589_nm": 3.2, "refractive_index_at_589_nm_by_polarisation": {"along a": 3.18, "along b": 3.26, "perpendicular to the ab plane": 3.17}, "birefringence_at_long_wavelengths": 0.407, "birefringence_at_589_nm": 0.083, "abbe_number": null, "onset_of_direct_absorption_at_1_per_μm_eV": 1.07, "onset_above_band_gap_eV": 0.17, "onset_of_direct_absorption_at_10_per_μm_eV": 1.32, "direct_absorption_at_589_nm_per_μm": 31, "efficiency_of_an_ideal_solar_cell_0.5_μm_thick_by_direct_absorption_percent": 26.0}, "structure": {"cell": {"a": 7.491, "b": 4.327, "c": 7.547, "beta": 109.34}, "sites": [["Sr", "1a", 0, 0, 0], ["Sr", "1e", 0.5, 0.5, 0], ["Ce", "1f", 0, 0.5, 0.5], ["Th", "1g", 0.5, 0, 0.5], ["As", "2m", 0.2374, 0, 0.7226], ["As", "2n", 0.2548, 0.5, 0.2742]], "relaxed_in": "r²SCAN+rVV10", "starting_structure": "a calculated one from the Alexandria database"}, "ground_state": {"method": "r²SCAN+rVV10", "program": "dft", "energy_above_hull_meV_per_atom": 1, "magnetic_order": "none"}, "notes_on_the_results": {"notes": ["Every transition is moved up by 0.22 eV, which makes the least direct gap 0.91 eV, as in HSE06. That is also its band gap, to within 0.02 eV.", "The transition across r²SCAN+rVV10's least direct gap, at Γ, is forbidden or nearly so: its Kane energy 2|p|²/m is under 0.01 eV. The first transition at that point whose mean Kane energy is 1 eV or more lies 0.41 eV higher.", "Some polarisation reaches 1 per μm at 1.04 eV, and at 1.13 eV all of them do, a spread of 0.09 eV. The first polarisation lies at 47° from a and the last at 25° from a, 72° apart.", "Up to 8 eV, the mean ε₂, smoothed by 0.1 eV, has peaks of 16 at 1.6 eV and 10 at 6.0 eV.", "Light of 589 nm lies above the direct gap, so the index there is the real part of a complex one, which we haven't tested and which can change fast with the wavelength. The mean index doesn't rise from 656 nm to 486, where it is 3.08 and 2.98, so it has no Abbe number.", "Sunlight (AM1.5G) offers 52.1 mA/cm² above the band gap of 0.90 eV, of which a film 500 nm thick on a mirror, with no reflection at its front, absorbs 46.1. With only the radiative loss of a perfect absorber with that gap, a film's efficiency would be 26.0%.", "Spin–orbit coupling, which is left out, narrows the least direct gap by 0.09 eV, and may move the onsets by as much.", "The remaining notes are on the crystal's structure and ground state.", "At its size, the gap in r²SCAN+rVV10 is typically 20 to 40% too narrow, by our tests, and can be under half the real one.", "Its Ce comes out tetravalent, with no moment, which is doubtful in a compound without N, O, F or Cl: in our tests Ce was trivalent in all 30 such compounds that had a gap and a measured structure, though most of their formulas ask for that. So the real crystal, if it exists, may have moments on Ce, and then a narrower gap or none, whatever the method's usual error."]}, "run_times": {"this_property": ["HSE06 single point with band energies (8 atoms, 72 k-points, bands at 6 k-points): 1.9 min on 16 vCPUs (AMD EPYC).", "r²SCAN+rVV10 single point with independent-particle optics (8 atoms, 128 k-points, 128 bands, k·p interpolation between the k-points): 2.8 min on 4 vCPUs (Intel Xeon).", "r²SCAN+rVV10 single point with independent-particle optics (8 atoms, 128 k-points, 1 k-point for the optics, 48 empty bands): 64 s on 4 vCPUs (Intel Xeon).", "Together these used 47 vCPU-minutes."]}}